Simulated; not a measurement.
{"formula": "NaLiCO3", "space_group": "P1", "property": "orbital make-up of the electronic states", "method": {"name": "r²SCAN, with Löwdin's projections of the states", "program": "our DFT code", "known_error": "In our tests on 61 crystals, our DFT code and VASP agreed within 0.05 eV on a centre and 1 point on a share nine times in ten, but another choice of orbitals often changes a share by 10 to 60% of itself, and typically moves a centre by 0.1 eV, or by 0.3 for an early metal's d and 0.7 for a metal's p."}, "notes": ["Our DFT code projects the states on free atoms' orbitals, made orthogonal by Löwdin's method, and our own script averages over energy, so counts and shares are approximate.", "A shell's centre is the mean energy of the middle 80% of its filled states, over all its element's atoms, and its marks are the means around their 10% and 90% points. Its count includes its share of the bonds, so a formally empty shell has one too.", "What a shell has below the lowest energy that is counted, as in the 2s bands of N, O and F, is left out, so its count can be short.", "Energies are from the valence-band top, and states are counted down to −12 eV. A shell may have gaps between its marks, so its centre is a mean and needn't be a level. Weight in a distant band can pull a mark far out, and the centre too.", "The shares of the highest filled and the lowest empty state are means over any states that are degenerate with them. Those within 0.3 eV can differ, since a flatter band nearby can outweigh that state.", "The rest of the states lies in shells that aren't named, such as most elements' outer s, or in no orbital, as between the atoms. At the lowest empty state it is so large that the named shells are a poor description. Most metals' empty p shells aren't projected on, so their neighbours' counts and shares take in part of that weight.", "The remaining notes are on the crystal's structure and ground state.", "The gap in r²SCAN is typically 20 to 30% too narrow, by our tests."], "values": {"filled_shells": {"C 2p": {"electrons_per_atom": 1.4, "centre_eV": -6.01, "lower_mark_eV": -6.6, "upper_mark_eV": -5.2}, "O 2p": {"electrons_per_atom": 4.9, "centre_eV": -3.1, "lower_mark_eV": -7.0, "upper_mark_eV": -0.6}}, "shares_within_0.3_eV_of_the_valence_band_top_percent": {"O 2p": 99, "the rest": 1}, "shares_within_0.3_eV_of_the_conduction_band_bottom_percent": {"C 2p": 45, "O 2p": 33, "the rest": 23}, "shares_of_the_highest_filled_state_percent": {"O 2p": 99, "the rest": 1}, "shares_of_the_lowest_empty_state_percent": {"the rest": 100}}, "structure": {"cell": {"a": 3.28, "b": 14.233, "c": 14.248, "alpha": 60.1, "beta": 87.51, "gamma": 87.7}, "sites": [["Na", "1a", 0, 0, 0], ["Na", "1a", -0.0028, 0.0246, 0.6874], ["Na", "1a", 0.0163, 0.7044, 0.3612], ["Na", "1a", 0.0515, 0.6381, 0.0662], ["Na", "1a", 0.072, 0.6745, 0.6754], ["Na", "1a", 0.0747, 0.3142, 0.7146], ["Na", "1a", 0.1143, 0.3248, 0.3518], ["Na", "1a", 0.9572, 0.9942, 0.3861], ["Na", "1a", 0.9935, 0.3556, 0.0355], ["Li", "1a", 0.473, 0.1959, 0.2411], ["Li", "1a", 0.4904, 0.9235, 0.2281], ["Li", "1a", 0.5091, 0.2238, 0.9325], ["Li", "1a", 0.5074, 0.8663, 0.9154], ["Li", "1a", 0.5328, 0.8796, 0.6308], ["Li", "1a", 0.5483, 0.549, 0.584], ["Li", "1a", 0.548, 0.5714, 0.9091], ["Li", "1a", 0.5634, 0.553, 0.2842], ["Li", "1a", 0.6031, 0.268, 0.555], ["C", "1a", 0.0331, 0.7655, 0.8228], ["C", "1a", 0.068, 0.4608, 0.4772], ["C", "1a", 0.5176, 0.7951, 0.4723], ["C", "1a", 0.5227, 0.7809, 0.1427], ["C", "1a", 0.5287, 0.1102, 0.7995], ["C", "1a", 0.5251, 0.1155, 0.4754], ["C", "1a", 0.5451, 0.4476, 0.8085], ["C", "1a", 0.5481, 0.4386, 0.1551], ["C", "1a", 0.9897, 0.1171, 0.1272], ["O", "1a", 0.0251, 0.7958, 0.8943], ["O", "1a", 0.0236, 0.8368, 0.7212], ["O", "1a", 0.0508, 0.6639, 0.8519], ["O", "1a", 0.0469, 0.5316, 0.3757], ["O", "1a", 0.0592, 0.4911, 0.5489], ["O", "1a", 0.0979, 0.3589, 0.5078], ["O", "1a", 0.4277, 0.1097, 0.392], ["O", "1a", 0.4383, 0.3474, 0.1663], ["O", "1a", 0.4728, 0.8807, 0.3792], ["O", "1a", 0.4683, 0.0174, 0.8081], ["O", "1a", 0.4773, 0.7007, 0.4833], ["O", "1a", 0.4912, 0.1218, 0.8832], ["O", "1a", 0.5123, 0.44, 0.9024], ["O", "1a", 0.5107, 0.8671, 0.0491], ["O", "1a", 0.528, 0.6869, 0.1503], ["O", "1a", 0.5291, 0.7887, 0.2289], ["O", "1a", 0.5236, 0.03, 0.5692], ["O", "1a", 0.5425, 0.3616, 0.8002], ["O", "1a", 0.58, 0.5413, 0.7227], ["O", "1a", 0.5887, 0.5213, 0.0599], ["O", "1a", 0.6042, 0.8043, 0.5547], ["O", "1a", 0.616, 0.4464, 0.2392], ["O", "1a", 0.6278, 0.1916, 0.7066], ["O", "1a", 0.6234, 0.2067, 0.465], ["O", "1a", 0.9899, 0.1479, 0.1985], ["O", "1a", 0.9859, 0.0153, 0.1578], ["O", "1a", 0.9933, 0.189, 0.0257]], "relaxed_in": "r²SCAN", "starting_structure": "a measured one from the Crystallography Open Database"}, "ground_state": {"method": "r²SCAN", "program": "our DFT code", "energy_above_hull_meV_per_atom": 0, "magnetic_order": "none"}, "run_times": {"this_property": ["Our DFT code, r²SCAN single point with density of states (54 atoms, 72 k-points, 425-point k-mesh for the density of states): 7.6 min on 16 vCPUs (AMD EPYC)."]}}